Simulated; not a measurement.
{"formula": "GdScS3", "space_group": "Pnma", "property": "orbital make-up of the electronic states", "method": {"name": "r²SCAN, with Löwdin's projections of the states", "program": "our DFT code", "known_error": "In our tests on 61 crystals, our DFT code and VASP agreed within 0.05 eV on a centre and 1 point on a share nine times in ten, but another choice of orbitals often changes a share by 10 to 60% of itself, and typically moves a centre by 0.1 eV, or by 0.3 for an early metal's d and 0.7 for a metal's p."}, "notes": ["Our DFT code projects the states on free atoms' orbitals, made orthogonal by Löwdin's method, and our own script averages over energy, so counts and shares are approximate.", "A shell's centre is the mean energy of the middle 80% of its filled states, over all its element's atoms, and its marks are the means around their 10% and 90% points. Its count includes its share of the bonds, so a formally empty shell has one too.", "r²SCAN puts Gd's filled 4f states about 3 eV too high, and its empty ones too low.", "The shares of the highest filled and the lowest empty state are means over any states that are degenerate with them. Those within 0.3 eV can differ, since a flatter band nearby can outweigh that state.", "The rest of the states lies in shells that aren't named, such as most elements' outer s, or in no orbital, as between the atoms. Most metals' empty p shells aren't projected on, so their neighbours' counts and shares take in part of that weight.", "The d shells of Gd and Sc are wide enough to take in part of the neighbours' states, so their weight in the filled states can be too high.", "These states are calculated without spin–orbit coupling, which would split Gd 4f.", "The remaining notes are on the crystal's structure and ground state.", "The gap in r²SCAN is typically 20 to 30% too narrow, by our tests.", "r²SCAN can choose the wrong magnetic order, or give one to a crystal that really has none."], "caution": "The crystal's structure or ground state is in some doubt; see the notes after the results.", "values": {"filled_shells": {"Gd 5d": {"electrons_per_atom": 1.7, "centre_eV": null, "lower_mark_eV": null, "upper_mark_eV": -1.2}, "Gd 4f": {"electrons_per_atom": 7.1, "centre_eV": -4.61, "lower_mark_eV": -4.7, "upper_mark_eV": -4.5}, "Sc 3d": {"electrons_per_atom": 1.6, "centre_eV": null, "lower_mark_eV": null, "upper_mark_eV": -1.2}, "S 3p": {"electrons_per_atom": 4.8, "centre_eV": -2.2, "lower_mark_eV": -3.8, "upper_mark_eV": -0.8}}, "shares_within_0.3_eV_of_the_valence_band_top_percent": {"S 3p": 92, "Sc 3d": 3, "Gd 5d": 2, "Gd 4f": 1, "the rest": 2}, "shares_within_0.3_eV_of_the_conduction_band_bottom_percent": {"Gd 4f": 40, "Sc 3d": 40, "Gd 5d": 12, "S 3p": 4, "the rest": 4}, "shares_of_the_highest_filled_state_percent": {"S 3p": 95, "Gd 5d": 3, "the rest": 2}, "shares_of_the_lowest_empty_state_percent": {"Sc 3d": 60, "Gd 4f": 27, "Gd 5d": 4, "S 3p": 4, "the rest": 4}}, "structure": {"cell": {"a": 7.055, "b": 9.525, "c": 6.418}, "sites": [["Gd", "4c", 0.0993, 0.25, 0.4611], ["Sc", "4a", 0, 0, 0], ["S", "4c", 0.4549, 0.25, 0.6396], ["S", "8d", 0.1855, 0.5681, 0.6769]], "relaxed_in": "r²SCAN", "starting_structure": "a measured one from the Crystallography Open Database"}, "ground_state": {"method": "r²SCAN", "program": "our DFT code", "energy_above_hull_meV_per_atom": 0, "magnetic_order": "antiferromagnetic", "kind_of_order_is_decided_in_this_method": false}, "notes_on_the_results": {"notes": ["Part of Gd 5d lies far down, among the s bands, which pull its lower mark down to −11.8 eV, and can pull its centre too, which comes out at −3.62 eV, so neither is given as a value.", "Part of Sc 3d lies far down, among the s bands, which pull its lower mark down to −9.2 eV, and can pull its centre too, which comes out at −2.86 eV, so neither is given as a value.", "Energies are from the valence-band top, and states are counted down to −12 eV, or −17 for Gd 5d, Sc 3d and S 3p. A shell may have gaps between its marks, so its centre is a mean and needn't be a level. Weight in a distant band can pull a mark far out, and the centre too.", "The remaining notes are on the crystal's structure and ground state.", "The magnetic order is undecided, since the lowest states are too close to rank with confidence.", "The gap depends on the order: in r²SCAN and on the same k-points, another state, with a net moment of 3.5 μB per formula unit, has a gap that is 0.07 eV narrower."]}, "run_times": {"this_property": ["Our DFT code, r²SCAN single point with density of states (20 atoms, 48 k-points, 432-point k-mesh for the density of states, spin-polarised): 2.0 min on 16 vCPUs (AMD EPYC)."]}}